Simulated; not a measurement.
{"formula": "Y3CmZr4O14", "space_group": "R-3m", "property": "band gap", "method": {"name": "HSE06, without phonons or spin–orbit coupling, but for the values that name the coupling", "program": "dft", "known_error": "We have no test on such magnets, and in our tests on four magnetic dioxides of actinides HSE06 missed the measured gap by 0.3 eV on average."}, "notes": ["The least direct gap is taken within one spin.", "That is with the moments along c, and is only an estimate, since a magnet's band edges may be other states in the two methods.", "Coordinates of k are in the reciprocal axes of the conventional cell.", "The remaining notes are on the crystal's structure and ground state.", "Nearly all the compounds of Cm from which the hull is built are copies of like elements' compounds, so a missing competing phase is likelier than usual.", "r²SCAN can choose the wrong magnetic order, or give one to a crystal that really has none."], "caution": "The crystal's structure or ground state is in some doubt; see the notes after the results.", "values": {"band_gap_eV": 3.95, "gap_type": "indirect", "valence_top_at": "zone-boundary point k = (0, 0.5, 1)", "conduction_bottom_at": "Γ", "least_direct_gap_eV": 4.19, "least_direct_gap_at": "Γ", "band_gap_with_spin_orbit_eV": 3.54}, "structure": {"cell": {"a": 7.455, "c": 18.244}, "sites": [["Y", "9d", 0.5, 0, 0.5], ["Cm", "3a", 0, 0, 0], ["Zr", "3b", 0, 0, 0.5], ["Zr", "9e", 0.5, 0, 0], ["O", "6c", 0, 0, 0.1288], ["O", "18h", 0.1424, 0.8576, 0.4462], ["O", "18h", 0.1417, 0.8583, 0.6972]], "relaxed_in": "r²SCAN", "starting_structure": "a guess, made by putting other elements into another crystal's structure, with its cell estimated from like compounds, by learned potentials and a fit to DFT's volumes"}, "ground_state": {"method": "r²SCAN", "program": "dft", "energy_above_hull_meV_per_atom": 42, "band_gap_eV": 2.63, "band_gap_with_spin_orbit_eV": 2.22, "magnetic_order": "ferromagnetic", "kind_of_order_is_decided_in_this_method": false}, "notes_on_the_results": {"notes": ["Both edges belong to the majority spin.", "The gap with spin–orbit coupling is HSE06's, less the 0.41 eV that the coupling takes from the gap in r²SCAN on this structure.", "The remaining notes are on the crystal's structure and ground state.", "The magnetic order is undecided, since the lowest states are too close to rank with confidence. The spins lie 7.5 Å or more apart and hardly couple, so they would be paramagnetic at all but the lowest temperatures."]}, "run_times": {"this_property": ["HSE06 single point with band energies (22 atoms, 3×3×3 k-mesh, bands at 4 k-points, spin-polarised): 2.6 min on 16 vCPUs (Intel Xeon)."]}}